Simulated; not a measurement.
{"formula": "GeSi", "space_group": "F-43m", "property": "a dopant's or impurity's charge states, levels and formation energy", "of": {"defect": "B on Ge's site"}, "series": ["Guests on Ge's site in GeSi (F-43m)", "B on Ge's site in different crystals"], "results": {"r²SCAN": {"method": {"name": "r²SCAN supercell at one k-point, searched from several starting structures in PBEsol, corrected for its size, and set against HSE06's band edges, with the energies of the states that are stable or nearly so from a larger supercell of 128 atoms at four k-points", "program": "VASP 6.6.1 for the supercells and the alignment of the band edges, and our DFT code for the host's permittivities, gap in HSE06 and competing phases, with our own scripts for the search, the relaxations and the size correction", "known_error": "As it's run here, 23 levels of single acceptors were 0.20 eV from measured ones on average, or 48% of their mean depth, and mostly too deep. It gave no value for 1 more, which may be the harder ones. The tests of the method as it's run here weren't blind: the calculation, and our rules for which values count, were refined after results on those cases had been seen, though nothing was fitted to them. With earlier builds and no larger supercell, a blind test missed our pass mark on 15 acceptors, whose depths were 0.20 eV from measured ones on average (75% of the mean depth), and mostly too large. Formation energies were checked only for 8 interstitial 3d metals in Si, and were 0.43 eV (16%) from measured ones on average, and mostly too low.", "formation_energies": "They are VASP's, all raised by 0.04 eV, which is our DFT code's difference from it on single points at a charge of −1, each with its own elements. That is because VASP's PAW files here are lighter."}, "values": {"host_band_gap_in_HSE06_eV": 1.09, "stable_charges": [0, -1], "transition_levels": [{"charges": "0/-1", "rests_on": "a hydrogen-like model with r²SCAN's band mass", "above_valence_band_eV": 0.03, "below_conduction_band_eV": 1.06, "kind": "shallow acceptor"}], "formation_energy_with_fermi_level_at_valence_band_top_eV": {"0": 1.04, "-1": 1.07}, "formation_energy_with_fermi_level_in_mid_gap_eV": 0.52, "growth_for_these_energies": {"favours_the_defect": "most", "chemical_potentials_from_elements_at_0_K_eV": {"B": -0.06, "Ge": 0.0}, "in_equilibrium_with": ["the phases into which the crystal would decompose, in its place", "elemental Ge", "elemental Si", "solid SiB₃ from the Materials Project"]}}, "bader_charges": {"method": "Bader's partition of r²SCAN's density in our DFT code, on VASP's structures and spins, in units of e. They are usually much smaller than formal charges.", "by_the_cell's_charge": {"−1": {"guest": -1.18, "atom_that_it_replaces": -0.34, "nearest_neighbours": [{"element": "Si", "count": 4, "mean_charge": 0.56, "in_the_perfect_crystal": 0.34}]}}}, "second_code": {"method": "Our DFT code repeated the stable states in r²SCAN as single points on VASP's structures and spins, with its own PAW files and its own energies of the elements. It then searched each for a lower electronic state, with the spin free and the atoms held. The structures, the band edges, any change in a larger supercell and any hydrogen-like estimate are taken from the first calculation, so those aren't checked.", "formation_energy_from_the_elements_in_mid_gap": {"VASP_eV": 0.42, "dft_eV": 0.46, "difference_as_percent": 10.0}, "search_by_charge": {"−1": "It found no state more than 0.05 eV lower."}}}, "HSE06": {"method": {"name": "HSE06 supercell at one k-point, with the atoms relaxed from where r²SCAN left them after a search in PBEsol, and corrected for its size, with r²SCAN's changes of energy in a larger supercell of 128 atoms at four k-points", "program": "Our DFT code, after the semilocal runs in VASP 6.6.1, with our own scripts for the search, the relaxations and the size correction", "known_error": "As it's run here, 22 levels of single acceptors were 0.12 eV from measured ones on average, or 29% of their mean depth. It gave no value for 2 more, which may be the harder ones. The tests of the method as it's run here weren't blind: the calculation, and our rules for which values count, were refined after results on those cases had been seen, though nothing was fitted to them."}, "values": {"host_band_gap_eV": 1.09, "stable_charges": [0, -1], "transition_levels": [{"charges": "0/-1", "rests_on": "a hydrogen-like model with r²SCAN's band mass", "above_valence_band_eV": 0.03, "below_conduction_band_eV": 1.06, "kind": "shallow acceptor"}]}}, "DD-RSH-CAM": {"method": {"name": "DD-RSH-CAM supercell at one k-point, with the atoms relaxed from where r²SCAN left them after a search in PBEsol, and corrected for its size, with r²SCAN's changes of energy in a larger supercell of 128 atoms at four k-points", "program": "Our DFT code, after the semilocal runs in VASP 6.6.1, with our own scripts for the search, the relaxations and the size correction", "known_error": "As it's run here, 20 levels of single acceptors were 0.53 eV from measured ones on average, or 122% of their mean depth, and mostly too deep. We count that as a miss. It gave no value for 4 more, which may be the harder ones. The tests of the method as it's run here weren't blind: the calculation, and our rules for which values count, were refined after results on those cases had been seen, though nothing was fitted to them."}, "values": {"host_band_gap_eV": 1.01, "stable_charges": [0, -1], "transition_levels": [{"charges": "0/-1", "rests_on": "a hydrogen-like model with r²SCAN's band mass", "above_valence_band_eV": 0.03, "below_conduction_band_eV": 0.98, "kind": "shallow acceptor"}]}}}, "agreement": "The functionals r²SCAN, HSE06 and DD-RSH-CAM agree that this defect can turn negative (an acceptor level), and that it is stable at a charge of 0 and −1. A level counts here however deep it is, and needn't dope the crystal. The one level that can be compared is (0/−1): r²SCAN, HSE06 and DD-RSH-CAM make it shallow by the same hydrogen-like model, and differ by under 1% of the gap. These results aren't independent: the hybrids start from r²SCAN's structures and spins, or from each other's, and try no other charge, and r²SCAN takes HSE06's band edges.", "formation_energy_from_the_elements_in_mid_gap": {"about": "The guest comes from its element at 0 K, and any atom that it replaces returns to its own, so no compound limits their chemical potentials. The Fermi level is in the middle of HSE06's gap, and each method has its own lowest charge there. The elements have r²SCAN's structures and magnetic orders in each method, but for weak moments and moves worth under 0.05 eV, and any change that r²SCAN found in a larger supercell is added in each. Unless it's noted otherwise, the r²SCAN and rev-vdW-DF2 values are VASP's, shifted by our DFT code's difference from it on single points in r²SCAN. The HSE06 value comes from the same code and supercells as its levels, with no dispersion forces. The rev-vdW-DF2 value comes from single points in VASP on r²SCAN's structures and spins, at each charge within 0.5 eV of the lowest in r²SCAN. HSE06's and rev-vdW-DF2's formation energies haven't been checked against measurements.", "r²SCAN": {"program": "VASP, shifted towards our DFT code", "charge": -1, "energy_eV": 0.46}, "HSE06": {"program": "our DFT code", "charge": -1, "energy_eV": 0.51, "by_charge_with_fermi_level_at_valence_band_top_eV": {"−1": 1.05}}, "rev-vdW-DF2": {"program": "VASP, shifted towards our DFT code", "charge": -1, "energy_eV": 0.12}, "agreement": {"on_the_sign": "they agree", "spread_eV": 0.39, "spread_as_percent_of_the_mean_size": 107}}, "explaining_quantities": {"about": "These are for the first supercell, and the charges that came out stable, except those whose energy is only an estimate. Each functional relaxes from the last one's structure, and stops once it's predicted to gain under 8 meV more (16 in r²SCAN, after its first step), so distances may be a few hundredths of an Å off its own minimum, or still the last one's. One k-point can split bonds that should be equal, by as much as 6% for a soft centre in a narrow gap, and so a splitting of that size doesn't show a real distortion. A guest's move off its site may be false too. Orbitals are Kohn–Sham ones at the supercell's one k-point, which misses the band edges, and count from that functional's own valence-band top with no correction for the cell's charge, so they aren't transition levels. The nearest atoms needn't all be bonded.", "host_band_edges_on_r²SCAN's_structure_with_the_mean_potentials_aligned": {"r²SCAN": {"valence_band_top_eV": 0.0, "conduction_band_bottom_eV": 0.78}, "HSE06": {"valence_band_top_eV": -0.21, "conduction_band_bottom_eV": 0.89}}, "host_static_permittivity_in_r²SCAN_principal_values": [13.0, 13.0, 13.0], "r²SCAN": {"moments_and_shares": "within VASP's atomic spheres", "nearest_atoms_of_the_replaced_atom_Å": {"Si": [2.4, 2.4, 2.41, 2.4]}, "by_charge": {"-1": {"no_atom_moved_in_this_functional": true, "nearest_atoms_Å": {"Si": [2.09, 2.09, 2.11, 2.11]}, "guest_off_its_site_Å": 0.04, "largest_move_of_a_host_atom_Å": 0.32, "the_cell's_moment_μB": 0, "highest_filled_orbital": {"eV": -0.12, "percent_on_the_guest": 2}, "lowest_empty_orbital": {"eV": 1.21, "percent_on_the_guest": 1}}}}, "HSE06": {"moments_and_shares": "Hirshfeld's and Voronoi's, in our DFT code", "nearest_atoms_of_the_replaced_atom_Å": {"Si": [2.4, 2.4, 2.41, 2.4]}, "by_charge": {"-1": {"nearest_atoms_Å": {"Si": [2.1, 2.1, 2.11, 2.11]}, "guest_off_its_site_Å": 0.03, "largest_move_of_a_host_atom_Å": 0.31, "the_cell's_moment_μB": 0, "highest_filled_orbital": {"eV": -0.19, "percent_on_the_guest": 2}, "lowest_empty_orbital": {"eV": 1.57, "percent_on_the_guest": 2}}}}, "DD-RSH-CAM": {"moments_and_shares": "Hirshfeld's and Voronoi's, in our DFT code", "nearest_atoms_of_the_replaced_atom_Å": {"Si": [2.4, 2.4, 2.41, 2.4]}, "by_charge": {"-1": {"no_atom_moved_in_this_functional": true, "nearest_atoms_Å": {"Si": [2.09, 2.09, 2.11, 2.11]}, "guest_off_its_site_Å": 0.04, "largest_move_of_a_host_atom_Å": 0.32, "the_cell's_moment_μB": 0, "highest_filled_orbital": {"eV": -0.16, "percent_on_the_guest": 2}, "lowest_empty_orbital": {"eV": 1.46, "percent_on_the_guest": 2}}}}}, "structure": {"host": {"relaxed_in": "r²SCAN", "relaxed_by": "our DFT code", "cell": {"a": 5.547}, "sites": [["Ge", "4a", 0, 0, 0], ["Si", "4c", 0.25, 0.25, 0.25]], "starting_structure": "a calculated one from the Materials Project"}, "defect_in_r²SCAN": {"supercell_vectors_Å": [[-8.32, 0.0, 8.32], [0.0, 8.32, 8.32], [-8.32, 8.32, 0.0]], "the_16_nearest_atoms_from_the_guest_by_charge_Å": {"-1": [["Si", -1.23, -1.17, 1.22], ["Si", 1.22, -1.17, -1.23], ["Si", 1.2, 1.26, 1.19], ["Si", -1.2, 1.25, -1.2], ["Ge", -0.04, -2.69, 2.73], ["Ge", 2.73, -2.69, -0.04], ["Ge", 0.03, -2.69, -2.74], ["Ge", -2.74, -2.69, 0.03], ["Ge", 2.72, 0.07, 2.72], ["Ge", -2.72, 0.07, -2.72], ["Ge", -2.74, 0.03, 2.73], ["Ge", 2.73, 0.03, -2.73], ["Ge", 2.72, 2.76, 0.01], ["Ge", 0.01, 2.76, 2.72], ["Ge", -2.73, 2.76, -0.01], ["Ge", -0.02, 2.76, -2.72]]}}}, "notes": {"on all the methods": ["Charges from +1 to −1 were calculated, in a supercell of 54 atoms whose images lie 11.8 Å apart. There, at one mean-value k-point, away from Γ, VASP relaxed twelve defect structures with PBEsol, and then, with r²SCAN, the best at each charge that the defect held. A relaxation stops, often at its first step in the second functional, once it is predicted to gain under 4 meV more in the first or 8 meV in the second (16 after its first step), and that gain is counted. One that runs out of steps may have up to 50 meV left. The size correction (after Kumagai and Oba) uses a static permittivity of 13.0. Of the structures in PBEsol, 4 began from random distortions, at a charge of −1. Where PBEsol left other forms near the best there, the lowest few were relaxed in r²SCAN too. That stage found no clearly lower state that is counted.", "Only the nearest neighbours are listed, so longer bonds may be left out.", "Every value leaves out spin–orbit coupling, which in r²SCAN narrows the host's gap by 0.06 eV (7%).", "The host was relaxed with its symmetry kept. On a coarser k-mesh that both codes took, VASP's gap with the supercell's PAW files differs from our DFT code's in HSE06 by +0.009 eV (+0.9%), and in DD-RSH-CAM by +0.058 eV (+5.8%). The conduction-band bottom is set by our DFT code's gap, so depths below it from VASP's cells would change by as much against VASP's own.", "DD-RSH-CAM's share of exact exchange comes from the electronic permittivity in r²SCAN, and wasn't made self-consistent. Fitted to the screening in the random-phase approximation on r²SCAN's bands, its inverse range is 1.22 Å⁻¹.", "The search can still miss a lower structure. In 91 settled defects of a random sample, twelve further random starting structures at each charge that they held lowered the least energy at some Fermi level by over 0.1 eV in 11, in r²SCAN's first supercell. The median of those falls was 0.4 eV (17% of the gap), and the largest 1.9 eV. Counting unstable charges too, 27 of 424 states fell by over 0.1 eV. This record's values include no such further random structures.", "To scale any error here, 0.1 eV is 9.1% of this crystal's gap in HSE06. The tests and other runs of ours that the methods' notes cite mostly used earlier builds of the programs."], "on r²SCAN": ["Aligned by the mean electrostatic potential, HSE06's valence-band top lies 0.21 eV below r²SCAN's, and its conduction-band bottom 0.11 eV above r²SCAN's, whose gap is 0.78 eV with the supercell's settings. Unless it is said below, a deep level stays put while those edges move, so its depth changes by that edge's shift.", "With r²SCAN, VASP also relaxed the states that are stable or nearly so in a larger supercell, of 128 atoms whose images lie 15.7 Å apart, and corrected them likewise. That changed their energies by −0.10 eV at −1. In that cell they and the perfect crystal were last relaxed with four k-points in place of one, which by itself changed their energies by up to 0.01 eV. The results include those changes, while the structures are the first cell's. Any other charge takes the change of the nearest one that was repeated. Counting from the valence-band top, the first cell alone gave (0/−1) shallow, about 0.032 eV from the valence-band top by a hydrogen-like model. A still larger cell might move the formation energy by up to as much again, either way.", "The level (0/−1) is shallow: no deeper state of its hole was found by a search that began in PBEsol, and a hydrogen-like model with a calculated band mass of 0.4 free-electron masses binds it by roughly 0.032 eV.", "At a charge of −1, it has 4 Si at 2.10 Å, where Ge had 4 Si at 2.40 Å.", "These energies put the crystal 14 meV per atom above its competing phases of other formulas, which is within the functional's error, so it is taken as level with them, which narrows the chemical potentials' range or fixes them.", "With the Fermi level less than 0.02 eV below the conduction-band bottom its energy is below zero, so it would form until it had pushed the Fermi level back.", "The chemical potentials rest on energies at 0 K in r²SCAN, by our DFT code, of the elements, the host and any competing phases, each relaxed within its symmetry and searched for lower magnetic states in small cells. Those phases were picked from lists of known and predicted crystals by earlier calculations and learned potentials' estimates, so one may have been missed. Unmeasured cells that seem to be only the host with a little of the guest weren't counted."], "on HSE06": ["Our DFT code then relaxed the perfect cell and two of the defect's structures in HSE06, on the same lattice. The perfect cell's atoms hardly moved. The valence-band top is the perfect cell's highest level, moved by HSE06's step from its k-point to the true top, and the gap of 1.1 eV is HSE06's by our DFT code.", "At each structure's end our DFT code searched for a lower electronic state, with the net spin free. The atoms were held in that search, so it can miss a state that is lower only once they have moved. For the states that count it found none more than 0.03 eV lower.", "With r²SCAN, VASP also relaxed the states that are stable or nearly so in a larger supercell, of 128 atoms whose images lie 15.7 Å apart, and corrected them likewise. That changed their energies by −0.10 eV at −1. In that cell they and the perfect crystal were last relaxed with four k-points in place of one, which by itself changed their energies by up to 0.01 eV. HSE06 wasn't run in that cell, and its energies at those charges are given the same changes. Any other charge takes the change of the nearest one that was repeated.", "As the Fermi level rises through the gap, the defect's charge goes from 0 to −1. (0/−1) is shallow: no deeper state of its hole was found, and a hydrogen-like model with a calculated band mass of 0.4 free-electron masses binds it by roughly 0.032 eV. No positive state was found to be stable in the gap.", "Counting from the valence-band top, the study from r²SCAN's energies, in the same gap, has (0/−1) shallow, about 0.032 eV from the valence-band top by a hydrogen-like model.", "At a charge of −1, it has 4 Si at 2.11 Å, where Ge had 4 Si at 2.40 Å.", "In HSE06 some of the charge is in a band at a charge of 0, so that state is left out.", "The defect's own relaxation in HSE06 gained 0.01 eV at −1.", "These further numbers aren't settled. A state at a charge of 0 isn't counted, since some of the charge is in a band. If it is counted, then by HSE06's own states, at 0 and −1, (0/−1) lies 0.06 eV above the valence-band top. The energy of so spread a hole depends on the cell. At its one k-point, the perfect crystal's highest filled level lies 0.26 eV below the valence-band top, and the hole gains up to 0.11 eV by exchange with itself.", "A shallow level's depth isn't the hybrid's own, since the model takes the mass and permittivity that the study in r²SCAN used."], "on DD-RSH-CAM": ["Our DFT code then relaxed the perfect cell and two of the defect's structures in DD-RSH-CAM, on the same lattice. The perfect cell's atoms hardly moved. The valence-band top is the perfect cell's highest level, moved by DD-RSH-CAM's step from its k-point to the true top, and the gap of 1.0 eV is DD-RSH-CAM's by our DFT code. DD-RSH-CAM's share of exact exchange falls from 100% at short range to 8% at long range, which is the inverse of the crystal's electronic permittivity, and is half way between at 0.4 Å.", "At each structure's end our DFT code searched for a lower electronic state, with the net spin free. The atoms were held in that search, so it can miss a state that is lower only once they have moved. For the states that count it found none more than 0.03 eV lower.", "With r²SCAN, VASP also relaxed the states that are stable or nearly so in a larger supercell, of 128 atoms whose images lie 15.7 Å apart, and corrected them likewise. That changed their energies by −0.10 eV at −1. In that cell they and the perfect crystal were last relaxed with four k-points in place of one, which by itself changed their energies by up to 0.01 eV. DD-RSH-CAM wasn't run in that cell, and its energies at those charges are given the same changes. Any other charge takes the change of the nearest one that was repeated.", "As the Fermi level rises through the gap, the defect's charge goes from 0 to −1. (0/−1) is shallow: no deeper state of its hole was found, and a hydrogen-like model with a calculated band mass of 0.4 free-electron masses binds it by roughly 0.032 eV. No positive state was found to be stable in the gap.", "Counting from the valence-band top, the study from r²SCAN's energies, in HSE06's gap of 1.1 eV, has (0/−1) shallow, about 0.032 eV from the valence-band top by a hydrogen-like model.", "At a charge of −1, it has 4 Si at 2.10 Å, where Ge had 4 Si at 2.40 Å.", "In DD-RSH-CAM some of the charge is in a band at a charge of 0, so that state is left out.", "The defect's own relaxation in DD-RSH-CAM gained 0.00 eV at −1.", "These further numbers aren't settled. A state at a charge of 0 isn't counted, since some of the charge is in a band. If it is counted, then by DD-RSH-CAM's own states, at 0 and −1, (0/−1) lies 0.11 eV above the valence-band top. The energy of so spread a hole depends on the cell. At its one k-point, the perfect crystal's highest filled level lies 0.23 eV below the valence-band top, and the hole gains up to 0.14 eV by exchange with itself.", "A shallow level's depth isn't the hybrid's own, since the model takes the mass and permittivity that the study in r²SCAN used."]}, "run_times": ["HSE06 single point, with a search for lower states, in our DFT code (54 atoms): 113 s on 8 vCPUs (AMD EPYC).", "HSE06 relaxation, with a search for lower states, in our DFT code, 3 runs (54 atoms): 66 to 175 s each on 8 vCPUs (AMD EPYC).", "HSE06 band edges of the host in our DFT code (2 atoms): 5 s on 16 vCPUs (AMD EPYC).", "DD-RSH-CAM single point, with a search for lower states, in our DFT code (54 atoms): 104 s on 8 vCPUs (AMD EPYC).", "DD-RSH-CAM relaxation, with a search for lower states, in our DFT code, 3 runs (54 atoms): 64 to 228 s each on 8 vCPUs (AMD EPYC, Intel Xeon).", "DD-RSH-CAM band edges of the host in our DFT code (2 atoms): 7 s on 16 vCPUs (AMD EPYC).", "HSE06 single point of a reference in our DFT code, 2 runs (2 to 12 atoms): 16 to 18 s each on 8 vCPUs (AMD EPYC).", "r²SCAN single point, with a search for lower states, in our DFT code, 2 runs (54 atoms): 35 to 49 s each on 8 vCPUs (AMD EPYC, Intel Xeon).", "r²SCAN single point of a reference in our DFT code, 2 runs (2 to 12 atoms): 4 to 5 s each on 8 vCPUs (AMD EPYC)."]}